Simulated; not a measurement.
{"formula": "SrCaPdO3", "space_group": "C2/m", "property": "band gap", "method": {"name": "HSE06, without phonons or spin–orbit coupling, but for the values that name the coupling", "program": "dft", "known_error": "We have no test on such crystals, and in our tests on nine compounds of Pd, Pt or Ir without moments, none an oxide, fluoride or chloride, HSE06 missed the measured gap by 0.3 eV on average, either way."}, "notes": ["Coordinates of k are in the reciprocal axes of the conventional cell."], "values": {"band_gap_eV": 2.16, "gap_type": "indirect", "valence_top_at": "zone-boundary point k = (0.5, 0.5, 0)", "conduction_bottom_at": "Γ", "least_direct_gap_eV": 2.45, "least_direct_gap_at": "zone-boundary point k = (1, 0, 0)", "band_gap_with_spin_orbit_eV": 2.15}, "structure": {"cell": {"a": 12.986, "b": 3.939, "c": 6.856, "beta": 105.29}, "sites": [["Sr", "4i", 0.1477, 0, 0.0756], ["Ca", "4i", 0.1486, 0, 0.5724], ["Pd", "4i", 0.4981, 0, 0.7473], ["O", "4i", 0.0001, 0, 0.2794], ["O", "4i", 0.3344, 0, 0.6604], ["O", "4i", 0.3396, 0, 0.1766]], "relaxed_in": "r²SCAN", "starting_structure": "a calculated one from the Alexandria database"}, "ground_state": {"method": "r²SCAN", "program": "dft", "energy_above_hull_meV_per_atom": 33, "band_gap_eV": 0.71, "magnetic_order": "none"}, "notes_on_the_results": {"notes": ["The gap with spin–orbit coupling is HSE06's, less the 0.01 eV that the coupling takes from the gap in r²SCAN on this structure."]}, "run_times": {"this_property": ["HSE06 single point with band energies (12 atoms, 108 k-points, bands at 4 k-points): 28 s on 16 vCPUs (AMD EPYC).", "r²SCAN+SOC single point with band energies (12 atoms, 108 k-points, with a search for the band edges over many further k-points): 14 s on 16 vCPUs (AMD EPYC).", "Together these used 11 vCPU-minutes.", "Of these, the runs added for a study of the band edges with spin–orbit coupling (methods run: r²SCAN+SOC) used 3.7 vCPU-minutes.", "A calculation may also rest on runs that weren't added for it."]}}